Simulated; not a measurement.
{"title": "an adsorbed CuF taking F from the terrace, and leaving as CuF₂, on Cu(100) with 9 F on the cell's terrace", "sort": "a metal adatom's uptake of a ligand, and its desorption", "process": "chemical etching, by neutral molecules or atoms in a vacuum, with no ions, light or solvent", "equation": "*CuF + *F → CuF₂(g)", "notation": "A star marks an atom or group that is bound to the metal, and (g) one molecule in the gas. The adatom is written with every ligand that touches it, whether or not that also touches the terrace.", "surface": "Cu(100), with one Cu adatom as *CuF, and 9 further F on the terrace in each cell (8.9 per nm²). A learned potential relaxed 168 arrangements, and DFT 3 of the lowest that have just those ligands on the adatom, a further F near it and a whole terrace. The lowest that kept those ligands and the terrace in DFT is used, and another form may be lower.", "series": [{"series": "A metal's adatom takes a ligand from the terrace and desorbs (the element that it takes: F; the atoms of that element that it already has: 1; its other ligands, which are O atoms: 0; the atoms of that element on the cell's terrace: 9)", "what_changes": "the metal and its face", "here": "Cu on Cu(100)"}, {"series": "A metal's adatom takes a ligand from the terrace and desorbs (the metal and its face: Cu on Cu(100); the atoms of that element that it already has: 1; its other ligands, which are O atoms: 0; the atoms of that element on the cell's terrace: 9)", "what_changes": "the element that it takes", "here": "F"}, {"series": "A metal's adatom takes a ligand from the terrace and desorbs (the metal and its face: Cu on Cu(100); the element that it takes: F; the atoms of that element that it already has: 1; its other ligands, which are O atoms: 0)", "what_changes": "the atoms of that element on the cell's terrace", "here": 9}], "method": {"slab": "The slab was cut from the bulk crystal, with 4 atomic layers. The lowest 2 are held at the bulk's places. For this record DFT relaxed all but the 32 held atoms of the slab's 75 (Cu₆₅F₁₀), in a periodic cell of 10.07 by 10.07 Å at 90° (1.01 nm²) that is 20 Å high.", "dft": "Plane-wave PAW DFT, with a cutoff of 570 eV (around which the plane waves fade out), a 4×4 mesh of k-points shifted from Γ by 0.5 and 0.5 of a step, Gaussian smearing of 0.2 eV and a dipole correction. Each gas is one molecule in a box, at the same cutoff. Structures were converged on r²SCAN+rVV10's own forces, to 0.03 eV/Å unless a doubt says otherwise, by our optimiser, in which a learned potential only chooses the next point. Each energy is then a single point with a search for lower electronic states, magnetic ones included. The values in rev-vdW-DF2 and RPBE are such single points on r²SCAN+rVV10's structures, and not those methods' own minima or saddles. RPBE has no dispersion term, so can put a state that dispersion binds, as it does a large adsorbed molecule, far too high.", "search": "Paths were searched with the potential PET-MAD (PET-MAD-S 1.6, learned from r²SCAN without spin), with D3(BJ) added. From 6 choices of reacting atoms it relaxed 411 poses with the bonds half made, tried to climb from 42 of them to saddles, and drove the bonds from 40 other starts, and found 39 paths, repeats included. The choices were of these sorts: with F pulled along the terrace; with F pulled off the terrace. 2 of the lowest paths were then tried in DFT. The record gives the lowest, preferring those without side reactions. Each saddle has a negative curvature in DFT, and was followed down on both sides. A lower path, or another reaction altogether, may exist. Beside those counts, a second search from 66 new starts, with another learned potential, offered DFT one further path.", "zero_point_terms": "They are harmonic, from the vibrations of 8 atoms at and around the reacting bonds, with all the others held.", "warnings": "The optimiser's points go through the program's interface for dynamics, which can warn of a trajectory's energy whenever the search jumps to an unrelated structure. A real change of electronic state at a given structure shows against its single point, and is then listed as a doubt."}, "known_errors": ["This sort of step hasn't been checked against measurements. In a related check of 14 measured bonds of H, O, Cl and I atoms to metals, r²SCAN+rVV10 overbound by a mean 12% (28% in the four with a halogen), where RPBE erred by 5%.", "In 25 such steps whose site and path were searched again, from other seeds and harder, the barrier moved by a mean 0.09 eV (16%). It fell by 0.1 to 0.2 eV in four, and rose by 0.1 to 0.5 eV in six. ", "Energies are electronic ones, extrapolated to no smearing, with no zero-point, thermal or entropy terms and no spin–orbit coupling. They hold for this slab and coverage, and the slab's size wasn't varied for this case.", "The adatom stands for one that a step edge, an ion or earlier etching has supplied, and the cost of making it isn't included. Real metals often etch through a thicker reacted layer, or as dimers and trimers, which weren't calculated."], "doubts": ["The leaving molecule has an open shell, for which semilocal DFT without spin–orbit coupling is less sure. That bears only on the energies to the gas."], "reacting_bonds": {"mechanism_searched": "The adatom binds one more F, which may also stay bound to the terrace. The path ends at the adsorbed CuF₂, if that has a minimum, and the desorption is then given only as an energy.", "bonds_to_form": ["Cu65–F67"], "bonds_free_to_break_or_stay": ["Cu57–F67", "Cu64–F67"]}, "outcome": "One saddle was found on the path. The step's largest rise is from the path's end to the products apart. The barrier's saddle is that of the approach across the terrace, with the new bond's atoms still 3.0 Å apart. At the path's end the new ligand is on 1 terrace atom.", "values": [{"quantity": "barrier", "definition": "The energy of the saddle less that of the surface before the step.", "eV": {"r²SCAN+rVV10": 0.02, "rev-vdW-DF2": 0.0, "RPBE": -0.03}, "agreement": "The slab's 2 methods with dispersion span 0.02 eV.", "zero_point_term_to_add_eV": {"r²SCAN+rVV10": 0.0}}, {"quantity": "reverse barrier", "definition": "The energy of the saddle less that of the path's end.", "eV": {"r²SCAN+rVV10": 0.61, "rev-vdW-DF2": 0.66, "RPBE": 0.77}, "agreement": "The slab's 2 methods with dispersion span 0.05 eV, or 8% of r²SCAN+rVV10's value.", "zero_point_term_to_add_eV": {"r²SCAN+rVV10": -0.02}}, {"quantity": "largest rise", "definition": "Each method's own largest rise from one state to a later one, between the reactants and the products, among the states that it calculated. In r²SCAN+rVV10 it's from the path's end to the products apart.", "eV": {"r²SCAN+rVV10": 3.09, "rev-vdW-DF2": 2.56, "RPBE": 1.52}, "agreement": "The slab's 2 methods with dispersion span 0.53 eV, or 17% of r²SCAN+rVV10's value.", "zero_point_term_to_add_eV": {"r²SCAN+rVV10": -0.02}}, {"quantity": "reaction energy", "definition": "The energy of the products apart less that of the surface before the step. It's negative where the step releases energy. The surface after is the lowest of 3 relaxed forms.", "eV": {"r²SCAN+rVV10": 2.5, "rev-vdW-DF2": 1.9, "RPBE": 0.72}, "agreement": "The slab's 2 methods with dispersion agree on the sign, and span 0.60 eV, or 24% of r²SCAN+rVV10's value. RPBE, without dispersion, has the same sign as r²SCAN+rVV10.", "zero_point_term_to_add_eV": {"r²SCAN+rVV10": -0.01}}, {"quantity": "reaction energy before anything leaves", "definition": "The energy of the path's end less that of the surface before the step. The path's end may not be the adsorbed product's lowest form.", "eV": {"r²SCAN+rVV10": -0.59, "rev-vdW-DF2": -0.66, "RPBE": -0.8}, "agreement": "The slab's 2 methods with dispersion agree on the sign, and span 0.07 eV, or 12% of r²SCAN+rVV10's value. RPBE, without dispersion, has the same sign as r²SCAN+rVV10.", "zero_point_term_to_add_eV": {"r²SCAN+rVV10": 0.01}}, {"quantity": "desorption energy of what leaves", "definition": "The energy of the products apart less that of the path's end. It includes the surface's relaxation afterwards, and no barrier to it was searched for. The path's end may not be the adsorbed product's lowest form.", "eV": {"r²SCAN+rVV10": 3.09, "rev-vdW-DF2": 2.56, "RPBE": 1.52}, "agreement": "The slab's 2 methods with dispersion agree on the sign, and span 0.53 eV, or 17% of r²SCAN+rVV10's value. RPBE, without dispersion, has the same sign as r²SCAN+rVV10.", "zero_point_term_to_add_eV": {"r²SCAN+rVV10": -0.02}}], "rate_constants": {"about": "log₁₀ of rates in s⁻¹ over one saddle at one site, by harmonic transition-state theory. Each takes its method's energies, and r²SCAN+rVV10's quantum vibrations of the atoms that the zero-point terms cover, with those under 50 cm⁻¹ raised to that. The spread is that of the methods with dispersion. It isn't the whole error, since tunnelling, other paths, anharmonic motion and the other atoms' entropy are left out. None is given where a barrier is too low for the theory, or from a molecule that the method binds by under 3kT. They haven't been checked against measurements, and aren't rates of growth or etching.", "tables": [{"of": "Backwards from the path's end over the saddle.", "rates": [{"celsius": 25, "log10_per_second": {"r²SCAN+rVV10": 2.1, "rev-vdW-DF2": 1.2, "RPBE": -0.6}, "spread_in_decades": 0.9}, {"celsius": 250, "log10_per_second": {"r²SCAN+rVV10": 6.5, "rev-vdW-DF2": 6.0, "RPBE": 5.0}, "spread_in_decades": 0.5}, {"celsius": 600, "log10_per_second": {"r²SCAN+rVV10": 8.8, "rev-vdW-DF2": 8.5, "RPBE": 7.9}, "spread_in_decades": 0.3}]}]}, "notes": ["In the surface after the step the other adsorbed F atoms are in the lowest arrangement that was relaxed for this record, so the energies to the gas include their rearranging.", "A separate search found no form of the adsorbed product that lies more than 0.05 eV below the path's end in r²SCAN+rVV10."], "states": {"about": "All of these are r²SCAN+rVV10's, unless a key names another method. An atom's number is its place in the cell, and a bonded neighbour is any atom within about 1.3 times the sum of the covalent radii, which at a saddle can be a mere contact. Energies count from the surface before the step, with any arriving gas far away. An imaginary wavenumber is from DFT's curvature along a direction that the optimiser's model gave, so its size is a lower limit. Atoms' moments are Hirshfeld's. Where a molecule has no bound empty level, its LUMO is a state of its box. A d band's centre is taken from 10 eV below the Fermi level to 5 eV above. The dipole is the whole cell's, and is positive where its positive end is on top.", "in_order": [{"state": "the surface before the step", "is": "a minimum", "energy_eV": 0.0, "lengths_Å": {"Cu65–F67": 3.29, "Cu57–F67": 2.15, "Cu64–F67": 2.18}, "bonded_neighbours_Å": {"Cu57": "F70 2.11, F67 2.15, 8 Cu at 2.51 to 2.61", "Cu64": "F71 2.11, F67 2.18, 8 Cu at 2.51 to 2.60", "Cu65": "F66 1.89, Cu49 2.40, Cu62 2.40, Cu50 2.41, Cu61 2.42", "F67": "Cu61 1.96, Cu57 2.15, Cu64 2.18"}, "bader_charges_e": {"Cu57": 0.46, "Cu64": 0.45, "Cu65": 0.49, "F67": -0.7}, "work_function_eV": 6.36, "d_band_centres_from_the_fermi_level_eV": {"Cu57": -2.16, "Cu64": -2.16, "Cu65": -1.95}, "dipole_e_Å": -0.99}, {"state": "the path's start", "is": "a minimum", "energy_eV": 0.0, "lengths_Å": {"Cu65–F67": 3.29, "Cu57–F67": 2.16, "Cu64–F67": 2.17}}, {"state": "the saddle", "is": "a saddle", "energy_eV": 0.02, "lengths_Å": {"Cu65–F67": 3.02, "Cu57–F67": 2.01, "Cu64–F67": 2.66}, "angles_deg": {"Cu57–F67–Cu65": 116, "Cu64–F67–Cu65": 99}, "imaginary_wavenumber_per_cm": 57, "bonded_neighbours_Å": {"Cu57": "F67 2.01, F70 2.15, 8 Cu at 2.50 to 2.60", "Cu64": "F71 2.11, F74 2.21, 8 Cu at 2.50 to 2.60", "Cu65": "F66 1.89, Cu49 2.40, Cu62 2.40, Cu61 2.42, Cu50 2.43", "F67": "Cu61 1.93, Cu57 2.01"}, "bader_charges_e": {"Cu57": 0.48, "Cu64": 0.4, "Cu65": 0.52, "F67": -0.7}, "work_function_eV": 6.39, "dipole_e_Å": -1.01}, {"state": "the path's end", "is": "a minimum", "energy_eV": -0.59, "lengths_Å": {"Cu65–F67": 1.81, "Cu57–F67": 3.18, "Cu64–F67": 3.17}, "bonded_neighbours_Å": {"Cu57": "F70 2.12, F75 2.22, 8 Cu at 2.48 to 2.59", "Cu64": "F71 2.12, F74 2.21, 8 Cu at 2.48 to 2.59", "Cu65": "F66 1.81, F67 1.81, Cu62 2.56, Cu49 2.56, Cu50 2.66, Cu61 2.66", "F67": "Cu65 1.81, Cu61 1.98"}, "bader_charges_e": {"Cu57": 0.35, "Cu64": 0.36, "Cu65": 0.78, "F67": -0.68}, "work_function_eV": 6.29, "dipole_e_Å": -0.95}, {"state": "the surface after the step", "is": "a minimum", "bonded_neighbours_Å": {"Cu57": "F74 2.13, F75 2.21, 8 Cu at 2.50 to 2.57", "Cu64": "F73 2.08, F74 2.17, 8 Cu at 2.48 to 2.56"}, "bader_charges_e": {"Cu57": 0.36, "Cu64": 0.41}, "work_function_eV": 6.3, "dipole_e_Å": -0.97}, {"state": "the leaving gas", "is": "a molecule of CuF₂", "lengths_Å": {"Cu65–F67": 1.7}, "bonded_neighbours_Å": {"Cu65": "F67 1.70, F66 1.70", "F67": "Cu65 1.70"}, "bader_charges_e": {"Cu65": 1.2, "F67": -0.6}, "moments_muB": {"molecule": 1.0, "Cu65": 0.65, "F66": 0.18, "F67": 0.18}, "homo_lumo_gap_eV": {"r²SCAN+rVV10": 0.78}}]}, "structures": {"about": "Positions in Å of the reacting groups and the atoms that hold them, with the vacuum along +z. The minima and saddles are r²SCAN+rVV10's. The slab is periodic in its plane, so two bonded atoms may be printed a cell apart.", "the path's start": "Cu49 5.01 5.11 11.27; Cu50 5.12 7.63 11.34; Cu57 0.04 5.00 11.39; Cu61 2.57 5.08 11.34; Cu62 2.59 7.52 11.27; Cu64 2.48 2.56 11.40; Cu65 3.85 6.37 12.95; F66 5.16 7.67 13.33; F67 1.52 4.06 12.64", "the saddle": "Cu49 5.00 5.10 11.26; Cu50 5.10 7.62 11.35; Cu57 0.02 5.04 11.41; Cu61 2.57 5.03 11.34; Cu62 2.58 7.51 11.26; Cu64 2.48 2.53 11.39; Cu65 3.81 6.33 12.95; F66 5.08 7.68 13.34; F67 1.40 4.52 12.78", "the path's end": "Cu49 4.95 5.12 11.30; Cu50 5.09 7.61 11.35; Cu57 -0.01 5.03 11.37; Cu61 2.46 4.98 11.35; Cu62 2.61 7.46 11.30; Cu64 2.51 2.50 11.38; Cu65 3.78 6.29 13.25; F66 5.05 7.58 13.33; F67 2.50 5.01 13.33"}, "run_times": ["search for an adatom's site with the learned potential PET-MAD and D3(BJ), 2 runs (75 atoms): 460 to 750 s each on 16 vCPUs (AMD EPYC, Intel Xeon).", "r²SCAN+rVV10 relaxation, with the learned potential PET-MAD choosing the steps, 10 runs (72 to 75 atoms): 139 to 492 s each on 16 vCPUs (AMD EPYC, Intel Xeon).", "r²SCAN+rVV10 single point, with a search for lower electronic states, 13 runs (72 to 75 atoms): 398 to 1,378 s each on 16 vCPUs (AMD EPYC, Intel Xeon).", "r²SCAN+rVV10 relaxations of a molecule in the DFT code, from several shapes and spins (3 atoms): 3,458 s on 8 vCPUs (Intel Xeon).", "starts for a second search with the learned potential PET-MAD and D3(BJ), 2 runs (75 atoms): 199 to 405 s each on 8 vCPUs (AMD EPYC).", "searches for saddles and their ends with a learned potential, and not DFT, 2 runs (75 atoms): 9 to 18 s each on one shared H100.", "single points on a second search's paths with the learned potential PET-MAD and D3(BJ), 2 runs (75 atoms): 35 to 75 s each on 4 vCPUs (AMD EPYC, Intel Xeon).", "search for the step's paths with the learned potential PET-MAD and D3(BJ), 2 runs (75 atoms): 879 to 1,334 s each on 16 vCPUs (AMD EPYC).", "r²SCAN+rVV10 search for saddles and their ends in the DFT code, with the learned potential PET-MAD choosing the steps (75 atoms): 3,222 s on 16 vCPUs (Intel Xeon).", "relaxations with the learned potential PET-MAD and D3(BJ) (72 atoms): 818 s on 8 vCPUs (AMD EPYC).", "r²SCAN+rVV10 relaxation of a molecule in the DFT code, with the learned potential PET-MAD choosing the steps, 2 runs (3 atoms): 293 to 308 s each on 8 vCPUs (AMD EPYC).", "r²SCAN+rVV10 single point of a molecule in the DFT code, with a search for lower electronic states, 2 runs (3 atoms): 91 to 96 s each on 8 vCPUs (AMD EPYC).", "rev-vdW-DF2 single point of a molecule in the DFT code, with a search for lower electronic states (3 atoms): 77 s on 8 vCPUs (AMD EPYC).", "RPBE single point of a molecule in the DFT code, with a search for lower electronic states (3 atoms): 41 s on 8 vCPUs (AMD EPYC).", "rev-vdW-DF2 single point, with a search for lower electronic states, 2 runs (75 atoms): 292 to 312 s each on 16 vCPUs (AMD EPYC).", "RPBE single point, with a search for lower electronic states, 2 runs (75 atoms): 431 to 734 s each on 16 vCPUs (AMD EPYC, Intel Xeon).", "rev-vdW-DF2 single points on 3 structures in the DFT code, with a search for lower electronic states (75 atoms): 1,175 s on 16 vCPUs (AMD EPYC).", "RPBE single points on 3 structures in the DFT code, with a search for lower electronic states (75 atoms): 1,314 s on 16 vCPUs (AMD EPYC).", "r²SCAN+rVV10 force constants by finite differences in the DFT code, 4 runs (72 to 75 atoms): 1,337 to 3,155 s each on 16 vCPUs (AMD EPYC).", "r²SCAN+rVV10 force constants by finite differences in the DFT code (3 atoms): 535 s on 8 vCPUs (AMD EPYC)."]}